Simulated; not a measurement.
{"material": "amorphous SiO₂/largely crystalline HfO₂ with an oxide layer of 75% Zr and 25% Mg", "family": "dipole layers between amorphous silica and largely crystalline hafnia", "design": {"dopant": "Mg", "codopant": "Zr", "share": 75}, "added_cations_1e14_per_cm2": {"Mg": 1.81, "Zr": 5.44}, "method": "Learned potentials made this structure. NEP89 quenched the two films, and PET-MAD relaxed them, and then, with every mass set to 25 u, melted the middle of the stack at 5000 K, held it at 3200 K for 4.5 ps, cooled it to 1400 K in 9 ps and then to 100 K, and relaxed it. r²SCAN at 500 eV (PAW, Γ point, dipole correction) then relaxed it for up to 12 steps, towards 0.12 eV/Å. Atoms tagged 0 stayed where the potentials put them, and those tagged 2 moved as one body. The undoped stacks' and crystalline oxides' values were calculated beforehand in the DFT code, with the same PAW files. A threshold shift is the vacuum step of a blank, which is the same stack with a layer of HfO₂, less this stack's.", "check_against_measurements": "This method missed its check: for six elements, differences between mean shifts were 0.32 V off, where 0.25 was allowed and predicting no change gives 0.44. That supports a large change's direction, and not its size. The other quantities are unchecked. No measured shift was compared for Zr.", "limits": "There is no silicon channel, gate metal or fixed charge, and the layer was put at the interface by hand. The potentials have no explicit long-range electrostatics. PET-MAD's energies favour large dipoles more than r²SCAN's do, so it probably exaggerates differences between layers. The slab's free faces can set its gap. The melt's height is fixed by an assumed volume for each oxide, which the added thickness mostly repeats.", "note": "This is one small glass. Its step scatters from glass to glass by 0.6 to 1.2 V, depending on the layer, so only the mean of many is a prediction. A state's shares are as the DFT code divides it among the atoms, and another division would give other shares.", "zero_of_the_shifts": "The blank only adds HfO₂ to HfO₂, which should shift nothing, yet its vacuum step lies 0.26 ± 0.05 V from that of the stack with no layer, for an unknown cause. So the zero of these shifts is unsure by about that much, and those from the blank were mostly more negative than the measured ones. This layer's mean shift is negative from the blank and positive from the stack with no layer, so the calculation doesn't show which way it moves a threshold.", "threshold_shift_of_all_cells_V": {"mean": -0.092, "standard_error": 0.061, "cells": 128, "mean_from_the_stack_with_no_layer": 0.173}, "r2SCAN": {"vacuum_step_hafnia_less_silica_eV": -1.453, "slab_gap_eV": 4.428, "highest_filled_state_shares": {"O": 0.95, "Si": 0.0, "Hf": 0.04, "Mg": 0.0, "Zr": 0.0}, "lowest_empty_state_shares": {"O": 0.35, "Si": 0.01, "Hf": 0.17, "Mg": 0.0, "Zr": 0.47}, "threshold_shift_V": -0.442, "largest_force_left_eV_per_angstrom": 0.105, "dopants": {"Mg": {"effective_coordination_number": 5.32, "oxygen_bond_angstrom": 2.071, "share_of_its_oxygens_on_Si": 0.09, "share_of_its_oxygens_on_Hf": 0.82}, "Zr": {"effective_coordination_number": 4.72, "oxygen_bond_angstrom": 2.041, "share_of_its_oxygens_on_Si": 0.54, "share_of_its_oxygens_on_Hf": 0.42}}, "Si_O_Si_bridges": 41, "oxygens_on_one_Si": 14, "O_O_bonds": 0}, "structure_from_the_learned_potentials": {"cell_angstrom": [10.5, 10.5, 29.0], "elements": "O O O O Si Si O Si Si Si Si O O Si O O O O Si O O O Si O O O Si Si O Si Si Si Si O O O O Si O O O Si O Si O O O O Si O O O O O O Si Si O Si O O O O O Si O O O O Si O O Hf O O O O O O O O O O O O O O Hf O Hf O Hf O O Hf O O O O O Hf Hf O Hf O O O O O Hf O Hf Hf Hf O Hf O Hf O Hf O O O O O O Hf Hf Hf O Hf O O O Hf Hf Hf O O O O Hf Hf O Mg O Zr O O O O O Zr Zr O Zr Zr O O O O Mg O O O Zr", "tags": "1110011010111111010010010010010001010111011110111000001101001110101001011121111211222112221122121211212122222221122212121212111222121121211211121111111111111111111111", "positions_angstrom": [[1.632, 3.799, 11.048], [0.711, 9.923, 12.057], [1.421, 3.591, 13.938], [1.158, 9.436, 7.337], [10.282, 9.322, 8.144], [6.692, 6.009, 12.552], [3.329, 10.09, 12.668], [3.871, 9.848, 6.652], [1.058, 3.135, 12.395], [7.702, 5.45, 6.603], [3.827, 0.219, 9.531], [8.074, 6.751, 12.986], [1.34, 6.306, 10.855], [8.675, 6.863, 14.525], [5.516, 6.579, 13.587], [9.951, 3.205, 12.316], [6.388, 6.367, 6.404], [1.798, 1.71, 12.479], [8.786, 3.986, 8.996], [4.925, 8.612, 6.482], [10.228, 4.646, 9.378], [4.45, 1.598, 8.973], [5.206, 7.167, 7.165], [9.474, 1.117, 10.84], [5.641, 7.363, 8.73], [8.546, 9.056, 5.564], [4.165, 5.664, 13.961], [4.771, 2.083, 7.46], [7.656, 3.997, 5.869], [1.199, 4.94, 9.974], [1.164, 9.407, 5.726], [3.706, 4.853, 8.06], [9.131, 0.048, 5.967], [4.729, 5.041, 9.339], [3.899, 6.18, 7.124], [8.169, 3.362, 10.369], [9.299, 10.493, 7.596], [8.755, 2.395, 11.563], [4.92, 10.196, 10.62], [3.276, 5.471, 12.634], [9.624, 7.906, 7.683], [9.894, 10.071, 11.121], [2.076, 7.65, 13.027], [4.842, 0.019, 12.22], [3.804, 7.185, 10.772], [0.422, 7.996, 5.318], [2.433, 0.418, 10.321], [6.312, 6.397, 11.047], [5.092, 6.506, 9.997], [3.931, 3.467, 7.228], [6.352, 2.299, 7.328], [4.395, 0.877, 6.417], [0.125, 0.099, 5.26], [2.744, 9.601, 5.467], [7.458, 7.873, 15.098], [2.07, 0.246, 11.896], [9.46, 7.758, 6.048], [8.715, 9.381, 11.944], [7.792, 2.586, 6.674], [8.871, 6.288, 5.827], [6.739, 4.436, 12.772], [7.701, 1.917, 12.694], [3.614, 6.672, 15.148], [8.246, 1.367, 5.685], [1.658, 2.256, 14.921], [8.867, 2.793, 7.885], [4.957, 1.601, 12.594], [2.251, 5.004, 8.759], [7.91, 5.144, 8.209], [2.594, 6.737, 11.809], [3.472, 9.816, 8.24], [10.321, 9.373, 9.733], [1.921, 2.505, 18.357], [3.275, 0.763, 17.93], [1.412, 9.499, 23.737], [5.855, 7.925, 17.828], [8.953, 5.434, 15.158], [0.48, 1.161, 14.76], [5.652, 6.026, 19.622], [6.655, 6.001, 23.74], [0.454, 9.559, 19.777], [0.9, 4.336, 18.273], [1.727, 7.749, 21.92], [9.47, 9.504, 23.687], [9.466, 6.008, 23.695], [8.516, 0.513, 18.031], [1.202, 2.932, 16.362], [5.507, 0.751, 23.308], [4.257, 4.258, 21.727], [8.099, 6.005, 22.218], [3.096, 9.525, 19.963], [4.544, 7.784, 19.57], [4.257, 0.752, 21.722], [6.983, 4.253, 21.924], [7.161, 6.121, 18.235], [6.982, 0.753, 21.924], [3.142, 5.927, 19.982], [4.213, 6.011, 23.685], [8.354, 5.951, 20.118], [0.416, 2.453, 19.749], [5.511, 4.253, 23.312], [4.572, 0.647, 19.642], [6.981, 7.753, 21.926], [4.673, 4.145, 19.596], [1.73, 0.751, 21.92], [9.509, 0.753, 21.734], [9.469, 2.503, 23.689], [6.656, 9.503, 23.74], [1.728, 4.255, 21.914], [2.845, 9.501, 22.204], [4.214, 9.504, 23.677], [9.799, 0.681, 19.642], [1.85, 9.442, 18.196], [0.264, 0.751, 23.315], [9.508, 4.255, 21.735], [5.507, 7.752, 23.312], [8.439, 9.536, 20.152], [0.265, 4.252, 23.316], [8.351, 7.777, 18.178], [0.262, 7.75, 23.318], [0.426, 6.105, 19.935], [1.411, 5.998, 23.738], [5.706, 2.352, 19.824], [1.412, 2.505, 23.731], [3.197, 7.743, 18.044], [3.141, 2.496, 20.033], [9.68, 0.98, 16.258], [2.848, 6.003, 22.207], [8.097, 9.503, 22.216], [4.214, 2.504, 23.676], [9.843, 4.383, 19.701], [6.656, 2.502, 23.736], [0.648, 0.723, 17.836], [5.902, 0.699, 17.92], [8.099, 2.502, 22.214], [9.699, 7.824, 19.639], [2.846, 2.504, 22.202], [6.315, 4.047, 18.14], [8.391, 2.558, 19.894], [9.51, 7.75, 21.734], [3.597, 3.932, 17.874], [1.817, 6.186, 18.399], [7.211, 2.259, 18.275], [4.256, 7.751, 21.724], [7.174, 9.429, 18.541], [5.03, 9.557, 15.596], [6.097, 2.781, 13.646], [4.632, 4.235, 14.516], [6.197, 5.82, 16.412], [5.643, 9.472, 19.879], [8.87, 2.724, 16.655], [5.989, 9.714, 13.001], [5.458, 7.594, 15.846], [7.803, 9.456, 13.669], [1.836, 9.162, 16.113], [4.586, 0.803, 16.231], [1.485, 7.639, 14.99], [9.962, 7.835, 14.508], [8.343, 0.14, 15.09], [1.122, 6.001, 16.247], [5.913, 2.296, 15.689], [5.13, 4.135, 16.449], [8.96, 4.971, 17.923], [0.639, 7.794, 18.129], [3.138, 1.679, 15.146], [10.194, 4.475, 16.404]]}, "structure_after_r2SCAN": {"cell_angstrom": [10.5, 10.5, 29.0], "elements": "O O O O Si Si O Si Si Si Si O O Si O O O O Si O O O Si O O O Si Si O Si Si Si Si O O O O Si O O O Si O Si O O O O Si O O O O O O Si Si O Si O O O O O Si O O O O Si O O Hf O O O O O O O O O O O O O O Hf O Hf O Hf O O Hf O O O O O Hf Hf O Hf O O O O O Hf O Hf Hf Hf O Hf O Hf O Hf O O O O O O Hf Hf Hf O Hf O O O Hf Hf Hf O O O O Hf Hf O Mg O Zr O O O O O Zr Zr O Zr Zr O O O O Mg O O O Zr", "tags": "1110011010111111010010010010010001010111011110111000001101001110101001011121111211222112221122121211212122222221122212121212111222121121211211121111111111111111111111", "positions_angstrom": [[1.638, 3.739, 11.004], [0.749, 9.913, 12.06], [1.439, 3.528, 13.917], [1.158, 9.436, 7.337], [10.282, 9.322, 8.144], [6.75, 5.906, 12.481], [3.379, 10.014, 12.633], [3.871, 9.848, 6.652], [1.096, 3.079, 12.362], [7.702, 5.45, 6.603], [3.846, 0.21, 9.518], [8.137, 6.648, 12.896], [1.346, 6.256, 10.864], [8.745, 6.714, 14.439], [5.565, 6.457, 13.516], [9.99, 3.127, 12.3], [6.388, 6.367, 6.404], [1.903, 1.684, 12.486], [8.786, 3.986, 8.996], [4.925, 8.612, 6.482], [10.228, 4.64, 9.37], [4.45, 1.598, 8.973], [5.206, 7.167, 7.165], [9.529, 1.072, 10.792], [5.641, 7.363, 8.73], [8.546, 9.056, 5.564], [4.216, 5.534, 13.878], [4.771, 2.083, 7.46], [7.656, 3.997, 5.869], [1.199, 4.909, 9.964], [1.164, 9.407, 5.726], [3.706, 4.853, 8.06], [9.131, 0.048, 5.967], [4.745, 5.018, 9.32], [3.899, 6.18, 7.124], [8.198, 3.327, 10.362], [9.299, 10.493, 7.596], [8.801, 2.333, 11.524], [4.951, 10.129, 10.558], [3.303, 5.383, 12.563], [9.624, 7.906, 7.683], [9.946, 10.033, 11.107], [2.139, 7.594, 12.992], [4.89, -0.081, 12.161], [3.83, 7.145, 10.752], [0.422, 7.996, 5.318], [2.465, 0.406, 10.325], [6.352, 6.338, 10.995], [5.115, 6.477, 9.977], [3.931, 3.467, 7.228], [6.352, 2.299, 7.328], [4.395, 0.877, 6.417], [0.125, 0.099, 5.26], [2.744, 9.601, 5.467], [7.524, 7.704, 15.032], [2.122, 0.204, 11.893], [9.46, 7.758, 6.048], [8.768, 9.313, 11.904], [7.792, 2.586, 6.674], [8.871, 6.288, 5.827], [6.8, 4.334, 12.682], [7.759, 1.813, 12.643], [3.666, 6.517, 15.078], [8.246, 1.367, 5.685], [1.728, 2.117, 14.8], [8.867, 2.793, 7.885], [5.022, 1.496, 12.534], [2.251, 5.004, 8.759], [7.91, 5.144, 8.209], [2.629, 6.676, 11.776], [3.472, 9.816, 8.24], [10.377, 9.335, 9.726], [1.988, 2.324, 18.248], [3.349, 0.584, 17.81], [1.497, 9.308, 23.6], [5.944, 7.743, 17.722], [9.035, 5.26, 15.008], [0.544, 1.028, 14.629], [5.733, 5.843, 19.497], [6.739, 5.81, 23.602], [0.534, 9.38, 19.663], [0.973, 4.15, 18.154], [1.811, 7.558, 21.783], [9.554, 9.313, 23.55], [9.551, 5.817, 23.557], [8.585, 0.352, 17.903], [1.273, 2.74, 16.266], [5.592, 0.56, 23.171], [4.341, 4.067, 21.59], [8.183, 5.813, 22.081], [3.184, 9.34, 19.834], [4.631, 7.6, 19.442], [4.341, 0.56, 21.585], [7.067, 4.062, 21.787], [7.242, 5.938, 18.105], [7.066, 0.561, 21.786], [3.227, 5.731, 19.851], [4.297, 5.82, 23.548], [8.428, 5.758, 19.976], [0.5, 2.27, 19.642], [5.595, 4.061, 23.174], [4.656, 0.462, 19.513], [7.065, 7.562, 21.789], [4.757, 3.966, 19.472], [1.814, 0.56, 21.783], [9.594, 0.561, 21.596], [9.553, 2.311, 23.552], [6.74, 9.312, 23.603], [1.812, 4.064, 21.777], [2.929, 9.309, 22.067], [4.298, 9.312, 23.54], [9.874, 0.501, 19.514], [1.928, 9.268, 18.098], [0.349, 0.56, 23.178], [9.593, 4.064, 21.598], [5.591, 7.561, 23.175], [8.517, 9.352, 20.008], [0.349, 4.06, 23.178], [8.438, 7.589, 18.038], [0.347, 7.558, 23.181], [0.5, 5.921, 19.806], [1.496, 5.806, 23.601], [5.796, 2.164, 19.696], [1.496, 2.313, 23.594], [3.281, 7.554, 17.916], [3.229, 2.313, 19.904], [9.772, 0.822, 16.148], [2.932, 5.811, 22.069], [8.181, 9.312, 22.079], [4.299, 2.312, 23.539], [9.914, 4.198, 19.561], [6.74, 2.311, 23.598], [0.721, 0.546, 17.736], [5.969, 0.522, 17.788], [8.184, 2.311, 22.077], [9.78, 7.641, 19.502], [2.93, 2.313, 22.065], [6.396, 3.874, 18.02], [8.472, 2.376, 19.755], [9.594, 7.558, 21.597], [3.675, 3.753, 17.754], [1.89, 5.999, 18.285], [7.273, 2.078, 18.148], [4.341, 7.56, 21.587], [7.255, 9.25, 18.398], [5.132, 9.4, 15.487], [6.162, 2.675, 13.573], [4.673, 4.097, 14.41], [6.258, 5.649, 16.286], [5.729, 9.292, 19.754], [8.969, 2.557, 16.514], [6.026, 9.583, 12.918], [5.504, 7.431, 15.755], [7.83, 9.299, 13.606], [1.909, 9.042, 16.022], [4.646, 0.642, 16.113], [1.553, 7.501, 14.937], [10.033, 7.68, 14.45], [8.418, -0.035, 15.017], [1.198, 5.833, 16.152], [5.972, 2.15, 15.597], [5.184, 3.976, 16.341], [9.042, 4.8, 17.776], [0.724, 7.621, 18.007], [3.211, 1.554, 15.034], [10.282, 4.306, 16.261]]}, "run_times": ["melt and quench of 2 cells with the learned potential PET-MAD, 64 runs (166 atoms): 2,265 to 5,915 s each on 4 vCPUs (AMD EPYC, Intel Xeon).", "r²SCAN relaxation, 128 runs (166 atoms): 116 to 1,186 s each on 16 vCPUs (AMD EPYC, Intel Xeon).", "HSE06 single point, 4 runs (166 atoms): 663 to 795 s each on 16 vCPUs (AMD EPYC, Intel Xeon)."]}